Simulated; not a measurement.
{"material": "amorphous Ga₀.₉Si₀.₁O₁.₅₅ on monolayer MoTe₂", "family": "amorphous insulators on monolayer channels", "design": {"channel": "MoTe2", "host": "Ga", "guest": "Si", "share": 0.1, "nitrogen": 0}, "what": "one periodic stack of amorphous Ga₀.₉Si₀.₁O₁.₅₅ and monolayer MoTe₂, with two interfaces", "formula": "Ga60Mo12H8O108Si7Te24", "method": "A stack is periodic, with one perfect trigonal prismatic sheet of 12 formula units between the two faces of a film of the insulator. The film was melted and quenched alone by the learned potential PET-MAD, with every mass set to 25 u, and four hydrogens on each face, which extra anions balance (two H₂O in an oxide). Restraints kept it within 21 Å, the anions apart, and each hydrogen on an anion near its face. That potential, with D3's dispersion, laid the sheet on the film and set the stack's height. Then r²SCAN+rVV10 relaxed its atoms for up to about eight steps at Γ, and r²SCAN at one other k-point lined up the sheet and the film's middle by the potentials at their atoms. The insulator's edges are medians over 6 cells of the glass alone, which PET-MAD quenched and r²SCAN relaxed. They are from PBE0 with 1/ε∞ of exact exchange, in one snapshot of PET-MAD's zero-point and 300 K vibrations. The sheet is cut from the 2H crystal, as r²SCAN+rVV10 relaxes that. Its edges are the free sheet's in HSE06, each moved as spin–orbit coupling moves r²SCAN's. The code is our DFT code, but for the crystal, the spin–orbit shifts and the glass's ε∞, which are VASP's.", "check_against_measurements": {"summary": "This method failed its check, against 20 barriers for holes by photoemission on MoS₂ and WS₂ of one or more layers. A change of insulator was 1.31 eV off (root mean square), where 0.5 was allowed and predicting no change gives 1.28. The values were 1.0 eV off, and the worst, one each of TiO₂ and ZnO, 2.5 eV. Three changes of channel on silica were 0.95 eV off, against 0.57. Six conduction edges by internal photoemission were from 0.4 eV too low to 1.4 eV too high. These figures are from before hydrogen was tethered to the anions in the melt. The channel's gap, which the barrier for electrons subtracts, is unchecked, as are the density, the permittivity and the bonds.", "properties": {}}, "caveats": ["The barriers rest on the dipoles of the film's faces, which the potential and the assumed amount of hydrogen set, and the standard errors leave that out. The potential feels no long-range field, and nothing keeps a film unpolarised. So a stack's barriers are for the film's middle, between faces whose own can differ by 2 eV. An insulator that is grown on a sheet may meet it quite differently, and its screening of the sheet's gap isn't included.", "A stack has a gap if r²SCAN gives it over 0.3 eV at its one k-point. The others are averaged in, and the mean is unsound if they are the majority.", "By our own rule, a cell is partly crystallised if its cations' strongest Bragg peak is over half a perfect crystal's. Glassy ones have 0.15 to 0.4 of it, and some lie between.", "The hybrid's gaps of these glasses can miss those of real films by about 2 eV either way. Silica's is 9.9 eV against a measured 8.9 (Afanas'ev and Stesmans, 2000).", "The quick quench leaves defects in some films, such as molecules of water, or silicon with under four anions."], "this_stack": {"electron_barrier_ev": -0.264, "hole_barrier_ev": 4.055, "r2scan_gap_at_one_k_point_ev": 0.89}, "mean_of_all_stacks": {"electron_barrier_ev": -0.039, "hole_barrier_ev": 3.83, "percent_with_a_gap": 93.75}, "partly_crystallised": false, "strongest_bragg_peak_of_the_cations": 0.28, "closest_pair_across_without_hydrogen": {"atoms": "Te–O", "angstrom": 3.08}, "hydrogens_on_no_anion": 0, "oxygens_with_two_or_more_hydrogens": 1, "silicons_with_under_four_anions": 0, "quench_ps": 15.3, "structure_from_learned_potential": {"lattice_angstrom": [[12.271, 0.0, 0.0], [-6.135, 10.627, 0.0], [0.0, 0.0, 26.689]], "sites_fractional": [["Mo", 0.1511, 0.672, 0.0542], ["Te", 0.8176, 0.3364, 0.9871], ["Te", 0.8197, 0.3379, 0.1222], ["Mo", 0.3171, 0.0035, 0.0557], ["Te", 0.9826, 0.6695, 0.9872], ["Te", 0.9848, 0.6731, 0.1208], ["Mo", 0.1514, 0.171, 0.0549], ["Te", 0.8172, 0.8378, 0.9866], ["Te", 0.8189, 0.8386, 0.1215], ["Mo", 0.3173, 0.5047, 0.0548], ["Te", 0.9849, 0.1709, 0.9867], ["Te", 0.9854, 0.1711, 0.1222], ["Mo", 0.485, 0.8381, 0.0554], ["Te", 0.1509, 0.5048, 0.987], ["Te", 0.1492, 0.5046, 0.1215], ["Mo", 0.4844, 0.3383, 0.0549], ["Te", 0.1514, 0.0041, 0.9875], ["Te", 0.15, 0.004, 0.1228], ["Mo", 0.6521, 0.6711, 0.0545], ["Te", 0.3177, 0.3379, 0.9875], ["Te", 0.317, 0.3383, 0.1224], ["Mo", 0.8189, 0.005, 0.0544], ["Te", 0.4848, 0.6715, 0.9877], ["Te", 0.4856, 0.6706, 0.1223], ["Mo", 0.6533, 0.1708, 0.0558], ["Te", 0.3196, 0.8389, 0.9878], ["Te", 0.3169, 0.8366, 0.1228], ["Mo", 0.8175, 0.5032, 0.0545], ["Te", 0.4875, 0.1713, 0.9899], ["Te", 0.4842, 0.1712, 0.1227], ["Mo", 0.9843, 0.8388, 0.054], ["Te", 0.6516, 0.5042, 0.987], ["Te", 0.6514, 0.5035, 0.1214], ["Mo", 0.9846, 0.3372, 0.0543], ["Te", 0.6515, 0.0043, 0.9876], ["Te", 0.6525, 0.0036, 0.1227], ["O", 0.5037, 0.9949, 0.7457], ["O", 0.8711, 0.5319, 0.8457], ["Ga", 0.9932, 0.5505, 0.2815], ["Ga", 0.5912, 0.2088, 0.6237], ["O", 0.6684, 0.8372, 0.7904], ["Ga", 0.5364, 0.424, 0.421], ["O", 0.4072, 0.6244, 0.3214], ["O", 0.7055, 0.6631, 0.2124], ["O", 0.4113, 0.6982, 0.4522], ["O", 0.1868, 0.0504, 0.4554], ["O", 0.6609, 0.5082, 0.5654], ["O", 0.1473, 0.7749, 0.8841], ["O", 0.7676, 0.0974, 0.6808], ["Ga", 0.0762, 0.6926, 0.6361], ["O", 0.2562, 0.5865, 0.7096], ["Ga", 0.2507, 0.2303, 0.3001], ["O", 0.5394, 0.2228, 0.7978], ["Ga", 0.0726, 0.4489, 0.3707], ["O", 0.1189, 0.3247, 0.6107], ["Ga", 0.6244, 0.3793, 0.522], ["Si", 0.0079, 0.9994, 0.297], ["O", 0.8409, 0.1021, 0.7725], ["O", 0.0272, 0.6114, 0.6988], ["O", 0.0828, 0.9448, 0.3351], ["O", 0.2433, 0.3805, 0.4597], ["Ga", 0.0332, 0.0273, 0.5524], ["Ga", 0.2482, 0.3496, 0.5278], ["O", 0.1819, 0.9981, 0.8145], ["O", 0.0946, 0.9137, 0.5333], ["Ga", 0.0764, 0.6609, 0.4382], ["O", 0.8456, 0.2162, 0.3019], ["Ga", 0.6161, 0.5402, 0.706], ["O", 0.8419, 0.7674, 0.5757], ["O", 0.6863, 0.8599, 0.4721], ["Ga", 0.2627, 0.5447, 0.4664], ["Ga", 0.3765, 0.2475, 0.6851], ["Ga", 0.5177, 0.7456, 0.758], ["O", 0.7576, 0.2595, 0.394], ["O", 0.9096, 0.8898, 0.2603], ["Ga", 0.0461, 0.5644, 0.5382], ["Ga", 0.5351, 0.605, 0.3536], ["Ga", 0.7833, 0.8639, 0.8458], ["Ga", 0.8196, 0.0198, 0.6322], ["O", 0.3199, 0.7209, 0.2577], ["O", 0.2881, 0.4948, 0.2191], ["O", 0.6492, 0.2209, 0.6906], ["O", 0.6263, 0.6231, 0.6416], ["O", 0.7303, 0.4941, 0.6685], ["Si", 0.7868, 0.6922, 0.4238], ["Ga", 0.3556, 0.1161, 0.7957], ["Ga", 0.0381, 0.904, 0.7799], ["O", 0.3871, 0.3777, 0.5682], ["O", 0.5681, 0.1617, 0.3136], ["Ga", 0.7964, 0.2959, 0.5204], ["O", 0.745, 0.5982, 0.7556], ["Ga", 0.2866, 0.8178, 0.3005], ["Ga", 0.1446, 0.2318, 0.657], ["O", 0.7615, 0.4, 0.4822], ["O", 0.8238, 0.0082, 0.8789], ["O", 0.5166, 0.3684, 0.7239], ["Ga", 0.7513, 0.7902, 0.5228], ["O", 0.1133, 0.7187, 0.3015], ["O", 0.0455, 0.2928, 0.3858], ["O", 0.5564, 0.0383, 0.4262], ["Ga", 0.9674, 0.3067, 0.5979], ["O", 0.5789, 0.7739, 0.3721], ["O", 0.2156, 0.1943, 0.3694], ["Ga", 0.7252, 0.8834, 0.4027], ["O", 0.7621, 0.7138, 0.8646], ["O", 0.411, 0.7758, 0.5597], ["O", 0.8293, 0.8188, 0.3922], ["O", 0.2376, 0.5405, 0.3946], ["O", 0.6345, 0.6041, 0.422], ["O", 0.3367, 0.0873, 0.5394], ["Ga", 0.8651, 0.5813, 0.7135], ["Ga", 0.2999, 0.6219, 0.5869], ["O", 0.3361, 0.1036, 0.884], ["Ga", 0.7343, 0.2606, 0.3206], ["O", 0.0304, 0.1661, 0.7084], ["O", 0.5781, 0.6835, 0.5395], ["O", 0.1962, 0.8574, 0.6402], ["O", 0.2503, 0.8228, 0.7437], ["O", 0.8432, 0.1365, 0.5782], ["O", 0.8822, 0.972, 0.5205], ["Ga", 0.789, 0.6129, 0.6142], ["O", 0.1074, 0.7958, 0.4017], ["Ga", 0.2404, 0.9344, 0.8653], ["O", 0.1476, 0.6116, 0.5967], ["O", 0.9316, 0.0346, 0.336], ["Ga", 0.0399, 0.6623, 0.84], ["O", 0.4006, 0.7659, 0.7918], ["O", 0.5279, 0.0313, 0.6303], ["O", 0.9798, 0.7375, 0.7941], ["Ga", 0.7496, 0.5313, 0.3353], ["Ga", 0.1951, 0.0444, 0.3887], ["Ga", 0.5319, 0.9278, 0.5836], ["Si", 0.4189, 0.1078, 0.3117], ["O", 0.3395, 0.1011, 0.725], ["O", 0.2751, 0.512, 0.5363], ["O", 0.4255, 0.4455, 0.3828], ["O", 0.9759, 0.0164, 0.6196], ["O", 0.467, 0.2471, 0.627], ["O", 0.3191, 0.2549, 0.8144], ["O", 0.9611, 0.3872, 0.5387], ["O", 0.3477, 0.9775, 0.2803], ["O", 0.1727, 0.1812, 0.5442], ["O", 0.2956, 0.9149, 0.4724], ["O", 0.7806, 0.1677, 0.4781], ["Ga", 0.9513, 0.8887, 0.6656], ["Ga", 0.0275, 0.7736, 0.3422], ["Ga", 0.581, 0.7468, 0.6463], ["O", 0.1571, 0.6054, 0.4821], ["O", 0.8037, 0.4069, 0.7496], ["O", 0.8301, 0.7271, 0.4819], ["O", 0.1153, 0.1133, 0.265], ["O", 0.9596, 0.5313, 0.2154], ["Ga", 0.9548, 0.7465, 0.5329], ["O", 0.6618, 0.8899, 0.6065], ["Ga", 0.9159, 0.1673, 0.3487], ["O", 0.5514, 0.8336, 0.6963], ["Ga", 0.3467, 0.5168, 0.6927], ["O", 0.6501, 0.4003, 0.3814], ["O", 0.8466, 0.6122, 0.3988], ["Ga", 0.7735, 0.0358, 0.5184], ["O", 0.9622, 0.33, 0.7431], ["O", 0.9833, 0.6412, 0.4951], ["Ga", 0.8017, 0.4288, 0.4151], ["Si", 0.9885, 0.2143, 0.7566], ["O", 0.5993, 0.9662, 0.5222], ["O", 0.0784, 0.942, 0.7137], ["Ga", 0.8005, 0.9458, 0.7488], ["Ga", 0.5944, 0.009, 0.6911], ["Si", 0.3864, 0.8845, 0.7754], ["O", 0.8881, 0.6717, 0.302], ["O", 0.239, 0.3702, 0.3143], ["O", 0.056, 0.2283, 0.8101], ["O", 0.8601, 0.2822, 0.8487], ["O", 0.8232, 0.4381, 0.3109], ["O", 0.6557, 0.6042, 0.3123], ["Ga", 0.8296, 0.2799, 0.6963], ["O", 0.3529, 0.826, 0.367], ["O", 0.4987, 0.3445, 0.4799], ["O", 0.6584, 0.2648, 0.5604], ["Si", 0.2359, 0.9935, 0.4986], ["Ga", 0.8092, 0.6354, 0.8203], ["Ga", 0.791, 0.7299, 0.2698], ["Ga", 0.239, 0.3518, 0.3882], ["O", 0.9771, 0.5026, 0.4044], ["Ga", 0.6287, 0.3167, 0.74], ["O", 0.9493, 0.6283, 0.5866], ["O", 0.9069, 0.7241, 0.6664], ["Ga", 0.3871, 0.9554, 0.4138], ["O", 0.2964, 0.3502, 0.6915], ["Ga", 0.8923, 0.1539, 0.844], ["Ga", 0.2623, 0.517, 0.2844], ["O", 0.4123, 0.6034, 0.6294], ["Ga", 0.9077, 0.41, 0.8047], ["O", 0.7721, 0.054, 0.3958], ["Ga", 0.1583, 0.6324, 0.7401], ["O", 0.2325, 0.1494, 0.6415], ["Ga", 0.3985, 0.707, 0.3805], ["Ga", 0.5255, 0.5368, 0.5779], ["O", 0.0983, 0.4913, 0.3039], ["Si", 0.7038, 0.1251, 0.4228], ["O", 0.3547, 0.06, 0.3714], ["Ga", 0.52, 0.7853, 0.5025], ["O", 0.3879, 0.2131, 0.2918], ["O", 0.5005, 0.598, 0.7294], ["O", 0.8835, 0.3566, 0.6378], ["O", 0.9061, 0.9241, 0.793], ["O", 0.0757, 0.56, 0.8], ["Ga", 0.2268, 0.9402, 0.6979], ["O", 0.807, 0.8954, 0.6856], ["Ga", 0.3262, 0.1991, 0.5805], ["O", 0.3756, 0.9672, 0.8212], ["H", 0.871, 0.5012, 0.2118], ["H", 0.627, 0.5907, 0.2223], ["H", 0.4079, 0.7461, 0.2604], ["H", 0.3087, 0.5738, 0.2038], ["H", 0.568, 0.1648, 0.807], ["H", 0.4097, 0.1229, 0.9038], ["H", 0.2335, 0.2378, 0.8066], ["H", 0.3166, 0.2424, 0.8506]]}, "structure_after_r2scan": {"lattice_angstrom": [[12.271, 0.0, 0.0], [-6.135, 10.627, 0.0], [0.0, 0.0, 26.689]], "sites_fractional": [["Mo", 0.1622, 0.6894, 0.0434], ["Te", 0.8266, 0.3543, 0.9772], ["Te", 0.8291, 0.3534, 0.1127], ["Mo", 0.3256, 0.0197, 0.0451], ["Te", 0.9885, 0.6835, 0.9787], ["Te", 0.9944, 0.6885, 0.1116], ["Mo", 0.1631, 0.1879, 0.0433], ["Te", 0.8261, 0.8541, 0.9777], ["Te", 0.8276, 0.8548, 0.1126], ["Mo", 0.3252, 0.5195, 0.0433], ["Te", 0.9938, 0.1889, 0.9773], ["Te", 0.9961, 0.1891, 0.1107], ["Mo", 0.4959, 0.8582, 0.0445], ["Te", 0.1603, 0.5227, 0.9756], ["Te", 0.1614, 0.5237, 0.1108], ["Mo", 0.4941, 0.3577, 0.0446], ["Te", 0.1597, 0.0175, 0.9768], ["Te", 0.1597, 0.0215, 0.1122], ["Mo", 0.6627, 0.6867, 0.0449], ["Te", 0.3285, 0.3548, 0.9757], ["Te", 0.326, 0.3545, 0.1117], ["Mo", 0.826, 0.0203, 0.0443], ["Te", 0.4961, 0.6893, 0.9777], ["Te", 0.4932, 0.6871, 0.1109], ["Mo", 0.6653, 0.1865, 0.0458], ["Te", 0.3301, 0.8584, 0.977], ["Te", 0.3271, 0.8542, 0.1123], ["Mo", 0.8232, 0.5171, 0.0458], ["Te", 0.4989, 0.1894, 0.981], ["Te", 0.4947, 0.1887, 0.1118], ["Mo", 0.993, 0.855, 0.0444], ["Te", 0.6611, 0.5208, 0.9768], ["Te", 0.6588, 0.5198, 0.113], ["Mo", 0.9953, 0.3577, 0.0439], ["Te", 0.6623, 0.0223, 0.9766], ["Te", 0.6618, 0.0194, 0.1134], ["O", 0.5052, 0.9928, 0.7475], ["O", 0.8734, 0.5259, 0.8463], ["Ga", 0.9839, 0.5456, 0.2837], ["Ga", 0.591, 0.2062, 0.6259], ["O", 0.6693, 0.8346, 0.7941], ["Ga", 0.5356, 0.4271, 0.4273], ["O", 0.3928, 0.6207, 0.321], ["O", 0.6967, 0.6767, 0.2124], ["O", 0.4075, 0.6962, 0.4556], ["O", 0.1833, 0.0417, 0.4594], ["O", 0.6596, 0.5044, 0.5675], ["O", 0.1494, 0.7755, 0.883], ["O", 0.7691, 0.1005, 0.6825], ["Ga", 0.0787, 0.6927, 0.6388], ["O", 0.2487, 0.5803, 0.7075], ["Ga", 0.2436, 0.2273, 0.3051], ["O", 0.5362, 0.2251, 0.7993], ["Ga", 0.0666, 0.4419, 0.3739], ["O", 0.1223, 0.321, 0.6048], ["Ga", 0.621, 0.3745, 0.524], ["Si", 0.9993, 0.9923, 0.3033], ["O", 0.8478, 0.0998, 0.7731], ["O", 0.0284, 0.6123, 0.7013], ["O", 0.0753, 0.9378, 0.3407], ["O", 0.2346, 0.3757, 0.4656], ["Ga", 0.0349, 0.0242, 0.5538], ["Ga", 0.2385, 0.3479, 0.5355], ["O", 0.1811, 0.9898, 0.817], ["O", 0.0979, 0.9106, 0.5384], ["Ga", 0.07, 0.6527, 0.4413], ["O", 0.8361, 0.2053, 0.305], ["Ga", 0.6164, 0.5381, 0.7076], ["O", 0.8384, 0.7604, 0.576], ["O", 0.6854, 0.8539, 0.4727], ["Ga", 0.2606, 0.5423, 0.4705], ["Ga", 0.3764, 0.2455, 0.6869], ["Ga", 0.521, 0.7442, 0.7609], ["O", 0.7473, 0.2511, 0.3965], ["O", 0.9026, 0.8841, 0.2664], ["Ga", 0.044, 0.5621, 0.5415], ["Ga", 0.5153, 0.5918, 0.3465], ["Ga", 0.7872, 0.8592, 0.8496], ["Ga", 0.8229, 0.021, 0.6356], ["O", 0.2905, 0.7014, 0.2583], ["O", 0.2743, 0.4705, 0.2226], ["O", 0.65, 0.2216, 0.6925], ["O", 0.627, 0.6215, 0.6439], ["O", 0.7343, 0.4947, 0.6706], ["Si", 0.7889, 0.6871, 0.4285], ["Ga", 0.3486, 0.122, 0.8005], ["Ga", 0.039, 0.8967, 0.7826], ["O", 0.3849, 0.377, 0.5722], ["O", 0.56, 0.1547, 0.3166], ["Ga", 0.7948, 0.2941, 0.5212], ["O", 0.7421, 0.592, 0.7578], ["Ga", 0.2751, 0.8066, 0.3034], ["Ga", 0.1501, 0.2348, 0.6547], ["O", 0.7573, 0.3961, 0.4837], ["O", 0.8336, 0.0088, 0.8783], ["O", 0.5174, 0.3673, 0.7245], ["Ga", 0.7538, 0.7879, 0.522], ["O", 0.1019, 0.7091, 0.3074], ["O", 0.0382, 0.2855, 0.389], ["O", 0.5475, 0.0301, 0.4303], ["Ga", 0.9677, 0.3053, 0.5988], ["O", 0.5681, 0.7545, 0.3755], ["O", 0.2147, 0.1932, 0.3754], ["Ga", 0.7176, 0.8724, 0.4026], ["O", 0.762, 0.7066, 0.8659], ["O", 0.4129, 0.7774, 0.5622], ["O", 0.8116, 0.7982, 0.3901], ["O", 0.2326, 0.5332, 0.3986], ["O", 0.6455, 0.594, 0.4443], ["O", 0.3397, 0.0831, 0.542], ["Ga", 0.868, 0.5856, 0.7162], ["Ga", 0.3024, 0.6256, 0.5902], ["O", 0.348, 0.1188, 0.8759], ["Ga", 0.7263, 0.2525, 0.323], ["O", 0.0288, 0.172, 0.7032], ["O", 0.5812, 0.6851, 0.543], ["O", 0.1972, 0.8576, 0.6436], ["O", 0.2518, 0.823, 0.746], ["O", 0.845, 0.136, 0.5809], ["O", 0.8828, 0.972, 0.523], ["Ga", 0.789, 0.6114, 0.6162], ["O", 0.1024, 0.7886, 0.4055], ["Ga", 0.2503, 0.9383, 0.8695], ["O", 0.1487, 0.6117, 0.5992], ["O", 0.9227, 0.0247, 0.3437], ["Ga", 0.0417, 0.6596, 0.8413], ["O", 0.3981, 0.7602, 0.7915], ["O", 0.5296, 0.0298, 0.6328], ["O", 0.9767, 0.7275, 0.7928], ["Ga", 0.7417, 0.5253, 0.3369], ["Ga", 0.1908, 0.0405, 0.3926], ["Ga", 0.5348, 0.9282, 0.5856], ["Si", 0.4102, 0.0986, 0.3152], ["O", 0.3386, 0.1027, 0.7286], ["O", 0.2823, 0.5172, 0.54], ["O", 0.4266, 0.4534, 0.3894], ["O", 0.9764, 0.0128, 0.6206], ["O", 0.4677, 0.2453, 0.6289], ["O", 0.2986, 0.2561, 0.8073], ["O", 0.9591, 0.3851, 0.5403], ["O", 0.3406, 0.9674, 0.2843], ["O", 0.1755, 0.1766, 0.5456], ["O", 0.2915, 0.9055, 0.4762], ["O", 0.7775, 0.1637, 0.4798], ["Ga", 0.9552, 0.8907, 0.6681], ["Ga", 0.0153, 0.7646, 0.3471], ["Ga", 0.5843, 0.747, 0.6478], ["O", 0.155, 0.6031, 0.4859], ["O", 0.8041, 0.4026, 0.7515], ["O", 0.8591, 0.7563, 0.4806], ["O", 0.1044, 0.1104, 0.2728], ["O", 0.9589, 0.532, 0.2175], ["Ga", 0.9572, 0.7458, 0.535], ["O", 0.6645, 0.892, 0.6097], ["Ga", 0.9082, 0.1599, 0.3524], ["O", 0.5573, 0.8327, 0.6992], ["Ga", 0.3487, 0.5185, 0.6948], ["O", 0.6437, 0.3999, 0.3849], ["O", 0.8466, 0.6084, 0.4002], ["Ga", 0.7769, 0.0366, 0.5207], ["O", 0.9635, 0.3291, 0.7447], ["O", 0.9753, 0.6321, 0.4981], ["Ga", 0.7952, 0.4228, 0.4162], ["Si", 0.9908, 0.2131, 0.7545], ["O", 0.6035, 0.9635, 0.5244], ["O", 0.0801, 0.9426, 0.7166], ["Ga", 0.8014, 0.9399, 0.7526], ["Ga", 0.597, 0.0074, 0.6935], ["Si", 0.3881, 0.8836, 0.778], ["O", 0.8787, 0.6645, 0.3038], ["O", 0.2409, 0.3715, 0.32], ["O", 0.0677, 0.2255, 0.8057], ["O", 0.8755, 0.2828, 0.8493], ["O", 0.8167, 0.4302, 0.3157], ["O", 0.6449, 0.5932, 0.3127], ["Ga", 0.8306, 0.2843, 0.6984], ["O", 0.3454, 0.8166, 0.3697], ["O", 0.4913, 0.3321, 0.4832], ["O", 0.6597, 0.2628, 0.5632], ["Si", 0.2362, 0.9879, 0.5022], ["Ga", 0.8083, 0.6271, 0.8223], ["Ga", 0.7839, 0.7226, 0.2696], ["Ga", 0.2355, 0.3501, 0.3936], ["O", 0.9714, 0.4929, 0.4092], ["Ga", 0.6288, 0.3156, 0.7425], ["O", 0.9513, 0.6283, 0.5899], ["O", 0.9057, 0.725, 0.6688], ["Ga", 0.3783, 0.9449, 0.4165], ["O", 0.2988, 0.3523, 0.6898], ["Ga", 0.906, 0.1544, 0.8446], ["Ga", 0.2476, 0.5093, 0.2847], ["O", 0.4153, 0.6075, 0.6323], ["Ga", 0.9125, 0.4089, 0.8062], ["O", 0.7594, 0.0432, 0.3978], ["Ga", 0.1614, 0.6335, 0.742], ["O", 0.2339, 0.1478, 0.6427], ["Ga", 0.3915, 0.6981, 0.3835], ["Ga", 0.5257, 0.5351, 0.5788], ["O", 0.0867, 0.4816, 0.3072], ["Si", 0.6947, 0.1166, 0.4254], ["O", 0.3477, 0.0518, 0.375], ["Ga", 0.5212, 0.7825, 0.5045], ["O", 0.3764, 0.2026, 0.2962], ["O", 0.5003, 0.5955, 0.7322], ["O", 0.8929, 0.3609, 0.6405], ["O", 0.9068, 0.9164, 0.7954], ["O", 0.0799, 0.5586, 0.8012], ["Ga", 0.2291, 0.9417, 0.7012], ["O", 0.8114, 0.8976, 0.6884], ["Ga", 0.3289, 0.1975, 0.5813], ["O", 0.3798, 0.9635, 0.8245], ["H", 0.9244, 0.4455, 0.2072], ["H", 0.6192, 0.5985, 0.2174], ["H", 0.3764, 0.7331, 0.2478], ["H", 0.2678, 0.5244, 0.198], ["H", 0.5632, 0.1691, 0.8128], ["H", 0.4272, 0.1518, 0.8941], ["H", 0.2071, 0.2349, 0.8044], ["H", 0.3186, 0.2849, 0.8418]]}, "definitions": "The barrier for holes is the channel's valence edge less the insulator's, and that for electrons is the insulator's conduction edge less the channel's. By our own rule, the glass's valence edge passes over one filled level for every 20 anions, which in oxides usually puts it 0.2 to 0.7 eV under the highest, and with nitrogen can put it further. Its conduction edge passes over up to as many empty levels that are spread over fewer than ten atoms.", "run_times": ["r²SCAN and HSE06 on the channel in our DFT code, 2 runs (3 to 12 atoms): 17 to 235 s each on 16 vCPUs (AMD EPYC, Intel Xeon).", "melt, quench and vibrations of the glass with PET-MAD, 6 runs (125 atoms): 2,671 to 3,158 s each on 4 vCPUs (AMD EPYC).", "r²SCAN relaxation of the glass in our DFT code, 6 runs (125 atoms): 157 to 601 s each on 16 vCPUs (AMD EPYC, Intel Xeon).", "levels of the glass in our DFT code, once with HSE06 and twice with dielectric-dependent PBE0, 6 runs (125 atoms): 372 to 672 s each on 16 vCPUs (AMD EPYC).", "melt and quench of the film with PET-MAD, 16 runs (183 atoms): 2,686 to 5,617 s each on 4 vCPUs (AMD EPYC).", "relaxation of the sheet on the film with PET-MAD and D3, 16 runs (219 atoms): 542 to 863 s each on 4 vCPUs (AMD EPYC).", "r²SCAN+rVV10 relaxation of the stack in our DFT code, 16 runs (219 atoms): 113 to 386 s each on 16 vCPUs (AMD EPYC, Intel Xeon)."]}